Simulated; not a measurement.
{"formula": "NbRuPt2", "space_group": "P4/mmm", "property": "orbital make-up of the electronic states", "method": {"name": "r²SCAN, with Löwdin's projections of the states", "program": "our DFT code", "known_error": "In our tests on 61 crystals, our DFT code and VASP agreed within 0.05 eV on a centre and 1 point on a share nine times in ten, but another choice of orbitals often changes a share by 10 to 60% of itself, and typically moves a centre by 0.1 eV, or by 0.3 for an early metal's d and 0.7 for a metal's p."}, "notes": ["Our DFT code projects the states on free atoms' orbitals, made orthogonal by Löwdin's method, and our own script averages over energy, so counts and shares are approximate.", "A shell's centre is the mean energy of the middle 80% of its filled states, over all its element's atoms, and its marks are the means around their 10% and 90% points. Its count includes its share of the bonds, so a formally empty shell has one too.", "Energies are from the Fermi level, and states are counted down to −12 eV, or −17 for Nb 4d. A shell may have gaps between its marks, so its centre is a mean and needn't be a level. Weight in a distant band can pull a mark far out, and the centre too.", "Densities of states are of both spins, and are converged to about 5%, except beside narrow peaks and in dips. Those at the Fermi level are averaged over about 0.1 eV, so beside a steep edge they take in its tail.", "The rest of the states lies in shells that aren't named, such as most elements' outer s, or in no orbital, as between the atoms. Most metals' empty p shells aren't projected on, so their neighbours' counts and shares take in part of that weight.", "These states are calculated without spin–orbit coupling, which would split Pt 5d."], "structure": {"cell": {"a": 3.864, "c": 4.056}, "sites": [["Nb", "1a", 0, 0, 0], ["Ru", "1c", 0.5, 0.5, 0], ["Pt", "2e", 0, 0.5, 0.5]], "relaxed_in": "r²SCAN", "starting_structure": "a calculated one from the Alexandria database"}, "values": {"filled_shells": {"Nb 4d": {"electrons_per_atom": 4.0, "centre_eV": -3.67, "lower_mark_eV": -6.5, "upper_mark_eV": -1.2}, "Ru 4d": {"electrons_per_atom": 7.3, "centre_eV": -2.7, "lower_mark_eV": -5.8, "upper_mark_eV": -0.7}, "Pt 5d": {"electrons_per_atom": 8.8, "centre_eV": -4.34, "lower_mark_eV": -6.4, "upper_mark_eV": -1.8}}, "states_at_the_fermi_level_per_eV_per_atom": 0.67, "mean_states_per_eV_per_atom_in_ranges_from_the_fermi_level": {"−1.5 to 0 eV": 0.68, "−0.3 to 0 eV": 0.58, "0 to 0.3 eV": 0.6, "0 to 1.5 eV": 0.91}, "shares_at_the_fermi_level_percent": {"Pt 5d": 46, "Ru 4d": 38, "Nb 4d": 11, "the rest": 4}, "states_at_the_fermi_level_per_eV_per_atom_of_its_element": {"Nb 4d": 0.31, "Ru 4d": 1.02, "Pt 5d": 0.62}}, "ground_state": {"method": "r²SCAN", "program": "our DFT code", "energy_above_hull_meV_per_atom": 18, "magnetic_order": "none"}, "notes_on_the_results": {"notes": ["Within 1.5 eV of the Fermi level the density of states, per eV and atom and averaged over about 0.1 eV, is highest (1.59) at +1.05 eV. Within 1.5 eV of the Fermi level it is lowest (0.30) at +0.35 eV."]}, "run_times": {"this_property": ["Our DFT code, r²SCAN single point with density of states (4 atoms, 9×9×9 k-mesh, 4,624-point k-mesh for the density of states): 20 s on 4 vCPUs (AMD EPYC)."]}}